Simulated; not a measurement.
{"formula": "C13H9ClN2O4", "space_group": "P-1", "property": "Bader charges", "method": {"name": "r²SCAN+rVV10, with Bader's analysis of the density", "program": "our DFT code", "known_error": "In our tests on over 100 crystals, our DFT code's and VASP's mean charges of an element differed by 0.01 e in the median, and by about 0.3 e at most, in perchlorates, where our DFT code's match a calculation with all the electrons."}, "notes": ["Sites are numbered by element in the order of the structure's list, and are given only where an element's atoms differ by 0.05 e or more.", "A Bader charge is not an oxidation state: in a salt it's usually smaller, and in an alloy it also counts how the atoms share the space.", "Our own script averages the atoms' charges, and gives any maximum of the density on a bond between two like atoms of a non-metal or metalloid to those atoms.", "The remaining notes are on the crystal's structure and ground state.", "In a crystal of molecules, the gap in r²SCAN+rVV10 was typically 35 to 45% narrower than by G₀W₀ in our tests."], "values": {"mean_charges_e": {"C": 0.46, "H": 0.21, "O": -1.23, "N": -1.36, "Cl": -0.23}, "charges_of_unlike_sites_e": {"C1": 0.02, "C2": 0.05, "C3": 0.05, "C4": 0.05, "C5": 0.44, "C6": 0.46, "C7": 0.02, "C8": -0.01, "C9": 1.83, "C10": 0.48, "C11": 2.08, "C12": 0.01, "C13": 0.47, "H1": 0.12, "H2": 0.05, "H3": 0.08, "H4": 0.13, "H5": 0.11, "H6": 0.55, "H7": 0.14, "H8": 0.56, "H9": 0.19, "O1": -1.26, "O2": -1.13, "O3": -1.29, "O4": -1.25}, "mean_basin_volumes_Å3": {"C": 9.1, "H": 5.0, "O": 16.5, "N": 13.3, "Cl": 28.3}}, "structure": {"cell": {"a": 7.336, "b": 9.003, "c": 9.406, "alpha": 98.13, "beta": 105.37, "gamma": 103.6}, "sites": [["C", "2i", 0.0266, 0.2055, 0.1714], ["C", "2i", 0.0467, 0.3382, 0.2769], ["C", "2i", 0.0451, 0.5469, 0.7593], ["C", "2i", 0.09, 0.8186, 0.9784], ["C", "2i", 0.1594, 0.5727, 0.9083], ["C", "2i", 0.1807, 0.7056, 0.0141], ["C", "2i", 0.238, 0.9903, 0.5651], ["C", "2i", 0.2626, 0.8727, 0.4655], ["C", "2i", 0.2921, 0.1266, 0.8359], ["C", "2i", 0.3148, 0.0041, 0.7188], ["C", "2i", 0.3505, 0.559, 0.1327], ["C", "2i", 0.3648, 0.7705, 0.521], ["C", "2i", 0.4389, 0.7881, 0.6757], ["H", "2i", 0.0287, 0.4444, 0.6764], ["H", "2i", 0.1023, 0.1212, 0.2072], ["H", "2i", 0.1061, 0.9206, 0.0616], ["H", "2i", 0.1618, 0.0735, 0.5272], ["H", "2i", 0.2001, 0.8593, 0.3448], ["H", "2i", 0.2599, 0.3731, 0.9364], ["H", "2i", 0.3879, 0.6784, 0.4464], ["H", "2i", 0.4731, 0.9136, 0.884], ["H", "2i", 0.4844, 0.2885, 0.2707], ["O", "2i", 0.1776, 0.2036, 0.7866], ["O", "2i", 0.2978, 0.6987, 0.1519], ["O", "2i", 0.3897, 0.1405, 0.9709], ["O", "2i", 0.4535, 0.5224, 0.2368], ["N", "2i", 0.2667, 0.4858, 0.9846], ["N", "2i", 0.4138, 0.9039, 0.7683], ["Cl", "2i", 0.1954, 0.3623, 0.4609]], "relaxed_in": "r²SCAN+rVV10", "starting_structure": "a measured one from the Crystallography Open Database"}, "ground_state": {"method": "r²SCAN+rVV10", "program": "our DFT code", "energy_above_hull_meV_per_atom": 249, "magnetic_order": "none"}, "notes_on_the_results": {"notes": ["The remaining notes are on the crystal's structure and ground state.", "Its volume ends 7% smaller than in the measured structure from which it began. The calculation leaves out thermal and zero-point expansion."]}, "run_times": {"this_property": ["Our DFT code, r²SCAN+rVV10 single point with Bader charges (58 atoms, 80 k-points): 60 s on 16 vCPUs (AMD EPYC)."]}}